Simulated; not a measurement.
{"formula": "NaLi2InCl6", "space_group": "R3", "property": "effective masses", "method": {"name": "r²SCAN without spin–orbit coupling or phonons, as the bare bands' conductivity masses, averaged over each edge's carriers at 300 K", "program": "The DFT code and BoltzTraP2 26.3.1", "known_error": "We have no test on bands as narrow as its holes', whose masses depend strongly on the functional, and whose real carriers often hop as small polarons, while in our tests the electrons' masses of 12 semiconductors were 8% off HSE06's."}, "notes": ["A carrier's mass is the harmonic mean over directions.", "The distance to the next band is the least at one k-point, among the states within 0.1 eV of the edge.", "Spin–orbit coupling on its heavy atoms can change the masses markedly.", "Coordinates of k are in the reciprocal axes of the conventional cell.", "The remaining notes are on the crystal's structure and ground state.", "The gap of a halide in r²SCAN is typically 25 to 35% too narrow, by our tests."], "values": {"electron_mass_mₑ": 0.98, "electron_density_of_states_mass_mₑ": 0.9, "effective_density_of_conduction_states_at_300_K_per_cm3": 2.1e+19, "conduction_bottom_at": "Γ", "distance_to_the_next_conduction_band_eV": 3.15, "hole_mass_mₑ": 7.3, "hole_masses_by_direction_mₑ": {"in the ab plane": 7.6, "along c": 6.8}, "hole_density_of_states_mass_mₑ": 15, "effective_density_of_valence_states_at_300_K_per_cm3": 1.5e+21, "valence_top_at": "near k = (0.28, −0.11, 0.16)", "distance_to_the_next_valence_band_eV": 0.0}, "structure": {"cell": {"a": 6.516, "c": 18.01}, "sites": [["Na", "3a", 0, 0, 0], ["Li", "3a", 0, 0, 0.1976], ["Li", "3a", 0, 0, 0.7035], ["In", "3a", 0, 0, 0.5102], ["Cl", "9b", 0.003, 0.3429, 0.7713], ["Cl", "9b", 0.045, 0.6955, 0.2659]], "relaxed_in": "r²SCAN", "starting_structure": "a calculated one from the Alexandria database"}, "ground_state": {"method": "r²SCAN", "program": "dft", "energy_above_hull_meV_per_atom": 10, "magnetic_order": "none"}, "run_times": {"this_property": ["r²SCAN single point with band energies, 3 runs (10 atoms, 50 k-points): from 4 s (bands at 1 k-point) to 14 s (bands at 56 k-points) on 4 vCPUs, summing to 26 s.", "r²SCAN single point with band energies, 3 runs (10 atoms, 50 k-points): from 6 s (bands at 294 k-points) to 8 s (bands at 320 k-points) on 16 vCPUs (AMD EPYC), summing to 20 s.", "BoltzTraP2, band interpolation and Boltzmann transport (10 atoms, 8 bands, 402 irreducible k-points): 6 s on 4 vCPUs (Intel Xeon).", "Together these used 7.5 vCPU-minutes."]}}